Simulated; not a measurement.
{"formula": "Mg8AuZn2", "space_group": "Immm", "property": "plasma frequency and Fermi velocity", "method": {"name": "r²SCAN", "program": "The DFT code and BoltzTraP2 26.3.1", "known_error": "In our tests on 28 metals, its plasma frequencies missed the measured ones by 13% in the median and were mostly too high, most of all in the magnets Fe and FeSn, at 1.7 and 2.6 times the measured."}, "notes": ["BoltzTraP2 interpolated the bands from 2887 irreducible k-points. The sums over the Fermi surface are at 300 K, without spin–orbit coupling. The plasma frequency is Drude's, unscreened. All electrons are taken to have one mean free path λ, which isn't calculated. Correlations that make electrons heavier are left out."], "structure": {"cell": {"a": 4.544, "b": 7.007, "c": 13.475}, "sites": [["Mg", "4g", 0, 0.2852, 0], ["Mg", "4i", 0, 0, 0.1596], ["Mg", "8l", 0, 0.2273, 0.3462], ["Au", "2b", 0, 0.5, 0.5], ["Zn", "4j", 0.5, 0, 0.3165]], "relaxed_in": "r²SCAN", "starting_structure": "a calculated one from the Alexandria database"}, "values": {"plasma_frequency_eV": 5.98, "rms_fermi_velocity_1e5_m_per_s": 9.87, "resistivity_times_mean_free_path_1e-16_ohm_m2": 14.3, "lowest_plasma_frequency_eV": 5.53, "highest_plasma_frequency_eV": 6.23, "resistivity_times_mean_free_path_along_best_axis_1e-16_ohm_m2": 13.5, "resistivity_times_mean_free_path_along_worst_axis_1e-16_ohm_m2": 16.1}, "ground_state": {"method": "r²SCAN", "program": "dft", "energy_above_hull_meV_per_atom": 40, "magnetic_order": "none"}, "notes_on_the_results": {"notes": ["The plasma frequency is 6.23 eV along a, 6.14 along c and 5.53 along b, with a root mean square of 5.98. On their own k-mesh, these sums have 0.27 states per eV and atom at the Fermi level.", "The resistivity times λ is 13.5 × 10⁻¹⁶ Ω m² along a, 13.6 along c and 16.1 along b, with a harmonic mean of 14.3."]}, "run_times": {"this_property": ["r²SCAN single point with band energies, 10 runs (11 atoms, 192 k-points): from 4 s (bands at 65 k-points) to 53 s (bands at 1,444 k-points) on 16 vCPUs, summing to 2.9 min.", "BoltzTraP2, band interpolation and Boltzmann transport, 5 runs (11 atoms, 7 bands): from 15 s (65 irreducible k-points) to 63 s (2,887 irreducible k-points) on 4 vCPUs (AMD EPYC), summing to 2.1 min.", "Together these used 55 vCPU-minutes."]}}